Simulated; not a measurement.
{"formula": "Hf3CTe", "space_group": "Cmcm", "property": "plasma frequency and Fermi velocity", "method": {"name": "r²SCAN", "program": "The DFT code and BoltzTraP2 26.3.1", "known_error": "In our tests on 28 metals, its plasma frequencies missed the measured ones by 13% in the median and were mostly too high, most of all in the magnets Fe and FeSn, at 1.7 and 2.6 times the measured."}, "notes": ["BoltzTraP2 interpolated the bands from 551 irreducible k-points. The sums over the Fermi surface are at 300 K, without spin–orbit coupling. The plasma frequency is Drude's, unscreened. All electrons are taken to have one mean free path λ, which isn't calculated. Correlations that make electrons heavier are left out."], "structure": {"cell": {"a": 3.471, "b": 11.883, "c": 8.779}, "sites": [["Hf", "4c", 0, 0.0451, 0.25], ["Hf", "8f", 0, 0.3776, 0.0531], ["C", "4a", 0, 0, 0], ["Te", "4c", 0, 0.7396, 0.25]], "relaxed_in": "r²SCAN", "starting_structure": "a calculated one from the Alexandria database"}, "values": {"plasma_frequency_eV": 2.62, "rms_fermi_velocity_1e5_m_per_s": 4.31, "resistivity_times_mean_free_path_1e-16_ohm_m2": 32.9, "lowest_plasma_frequency_eV": 2.11, "highest_plasma_frequency_eV": 3.02, "resistivity_times_mean_free_path_along_best_axis_1e-16_ohm_m2": 24.6, "resistivity_times_mean_free_path_along_worst_axis_1e-16_ohm_m2": 51.2}, "ground_state": {"method": "r²SCAN", "program": "dft", "energy_above_hull_meV_per_atom": 51, "magnetic_order": "none"}, "notes_on_the_results": {"notes": ["The plasma frequency is 3.02 eV along c, 2.64 along a and 2.11 along b, with a root mean square of 2.62. On their own k-mesh, these sums have 0.26 states per eV and atom at the Fermi level.", "The resistivity times λ is 24.6 × 10⁻¹⁶ Ω m² along c, 32.4 along a and 51.2 along b, with a harmonic mean of 32.9."]}, "run_times": {"this_property": ["r²SCAN single point with band energies, 5 runs (10 atoms, 288 k-points): from 14 s (bands at 88 k-points) to 42 s (bands at 220 k-points) on 16 vCPUs, summing to 1.7 min.", "BoltzTraP2, band interpolation and Boltzmann transport, 3 runs (10 atoms): from 3 s (7 bands, 88 irreducible k-points) to 4 s (7 bands, 551 irreducible k-points) on 4 vCPUs (Intel Xeon), summing to 11 s.", "Together these used 28 vCPU-minutes."]}}